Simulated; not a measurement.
{"formula": "MgNiPuO6", "space_group": "C2/c", "property": "effective masses", "method": {"name": "r²SCAN+U without spin–orbit coupling or phonons, as the bare bands' conductivity masses, averaged over each edge's carriers at 300 K", "program": "The DFT code and BoltzTraP2 26.3.1", "known_error": "We have no test on magnets or on bands as narrow as its electrons', whose masses depend strongly on the functional and the U, and whose real carriers often hop as small polarons."}, "notes": ["A carrier's mass is the harmonic mean over directions.", "The distance to the next band is the least at one k-point, among the states within 0.1 eV of the edge.", "A density-of-states mass is that of one band with both spins which would hold as many carriers.", "The moments are held in their order, which a real crystal may have lost at 300 K. Another order, even of nearly the same energy, can halve or double a heavy mass.", "These masses can depend strongly on the U, and with the same U two codes differed by a quarter in one of our tests. Real carriers in such a crystal may hop as small polarons, which are left out.", "In reality an actinide's 5f bands are much changed by spin–orbit coupling and by correlation, which are left out, so the figures for any edge that is made of them are only a rough guide.", "Coordinates of k are in the reciprocal axes of the conventional cell.", "The remaining notes are on the crystal's structure and ground state.", "A partly filled 5f shell has several states in r²SCAN, and a calculation can end in one that is up to 0.1 eV per atom above the lowest, with another gap and another ranking of the magnetic orders. An order of the 5f electrons can distort a crystal far more here than it really does: in our tests it strained a cubic one by 3.5%.", "r²SCAN puts the filled 5f levels of plutonium too high and the empty ones too low, so the real gap may be much wider than r²SCAN's, as it was by 1.5 to 2 eV in our tests of three dioxides.", "r²SCAN+U can choose the wrong magnetic order, or give one to a crystal that really has none."], "caution": "Some of these results are doubtful; see the notes after them.", "structure": {"cell": {"a": 5.197, "b": 8.556, "c": 9.147, "beta": 91.81}, "sites": [["Mg", "4a", 0, 0, 0], ["Ni", "4e", 0, 0.326, 0.25], ["Pu", "4e", 0, 0.6652, 0.25], ["O", "8f", 0.1478, 0.4898, 0.3681], ["O", "8f", 0.1621, 0.1709, 0.3637], ["O", "8f", 0.1621, 0.1739, 0.871]], "relaxed_in": "r²SCAN+U (U = 2.4 eV on Ni)", "starting_structure": "a calculated one from the Alexandria database"}, "values": {"electron_mass_mₑ": 3.9, "electron_masses_by_direction_mₑ": {"along b": 2.0, "at 28° from [101]": 4.4, "at 2° from [10−1]": 23}, "electron_density_of_states_mass_mₑ": 3.0, "effective_density_of_conduction_states_at_300_K_per_cm3": 1.3e+20, "conduction_bottom_at": "Γ", "distance_to_the_next_conduction_band_of_its_spin_eV": 0.0, "distance_to_the_conduction_bottom_of_the_other_spin_eV": 0.6, "hole_mass_mₑ": 2.9, "hole_masses_by_direction_mₑ": {"at 24° from a": 1.2, "at 4° from [101]": 5.8, "along b": 18}, "hole_density_of_states_mass_mₑ": 4.0, "effective_density_of_valence_states_at_300_K_per_cm3": 2e+20, "valence_top_at": "near k = (0.45, 0.02, −0.44)", "distance_to_the_next_valence_band_of_its_spin_eV": 0.07, "distance_to_the_valence_top_of_the_other_spin_eV": 0.2}, "ground_state": {"method": "r²SCAN+U", "program": "dft", "energy_above_hull_meV_per_atom": 90, "magnetic_order": "ferrimagnetic"}, "notes_on_the_results": {"notes": ["The gap of these bands, 0.77 eV, is well under HSE06's, 2.30, so their edges may be other states than the real ones, or have other shapes.", "The remaining notes are on the crystal's structure and ground state.", "The crystal's relaxation began in space group P-31c with 18 atoms in the primitive cell, and didn't keep that symmetry.", "The ground state's moments on plutonium are the spins alone, without the orbital moments that spin–orbit coupling brings. The real moments on plutonium, and their order, may be quite different, or they may vanish."]}, "run_times": {"this_property": ["r²SCAN+U single point with band energies, 6 runs (18 atoms, 180 k-points, spin-polarised): from 35 s (bands at 270 k-points) to 1.9 min (bands at 320 k-points) on 16 vCPUs, summing to 7.5 min.", "BoltzTraP2, band interpolation and Boltzmann transport (18 atoms, 8 bands, 590 irreducible k-points): 8 s on 4 vCPUs (Intel Xeon).", "Together these used 2.0 vCPU-hours."]}}